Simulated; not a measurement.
{"film": "amorphous La₂Hf₂O₇", "guest": "Pb", "method": "Plane-wave PAW DFT in our DFT code, at Γ, in fixed periodic cells with one added atom of the guest. Many starts were proposed by a learned potential, and r²SCAN found every structure here, with a cutoff of 330 eV, coarse grids and a held total spin. Energies are single points at those structures, with a free spin and the program's search for lower electronic states, in r²SCAN, r²SCAN+rVV10 and PBEsol at 570 eV, and in HSE06 and DD-PBE0 at 510 eV. (The cutoffs are smooth, and the program's warnings quote their upper ends, 10% higher.) Another method may prefer another site, spin or path than r²SCAN's. DD-PBE0 is PBE0 with 1/ε∞ of exact exchange, here 0.24. A full shell with a wide gap was tested for a magnetic state only in r²SCAN. There is no spin–orbit coupling, and no thermal or zero-point term. A cell's highest filled and lowest empty Kohn–Sham levels are given where they lie at the guest, shifted for its images, which can put them outside the gap.", "cells": "The film is modelled by 6 periodic cells, with no surface, which were chosen from 8 for a low energy and a wide gap. First the learned potential PET-MAD-S 1.6 quenched them from the melt at a median rate of about 80 K/ps, with springs to keep hot anions from pairing. r²SCAN, in an earlier build of our DFT code, then aged each by keeping whichever of over 100 local disturbances lowered it, and r²SCAN+rVV10 relaxed it to zero stress. This record uses 2 of them.", "check_against_measurements": "We found no measured energy of solution or charge level to check these against. Ten ions' bonds in silica, two silicate glasses and As₂Se₃ were a mean of 3.7% from those in X-ray absorption, and mostly too long, which missed our mark of 3%. The measured ions have compensating charges nearby, which these lack, and six are in a glass of another composition.", "known_errors": "Cells scatter by a median 0.14 eV, and in 10 trials another seed's first search moved the stablest energy by a mean of 0.15 eV (each about 6% of a typical one), and at worst by 0.65 eV. In cells four times as large, 9 energies at charge +1 moved by a mean of 0.02 eV (about 1%), 16 at +2 by 0.10 eV (2%), and 10 at higher charges by 0.25 eV (5%), and at worst by 0.53 eV. About a tenth of charged sites have a potential that is centred away from the guest, and can be further off. VASP's r²SCAN, at the same structures, differed from 21 energies of solution by a mean of 0.04 eV (1.5%). A search twice as hard found a site over 0.1 eV lower for 16 of 81 charges, and ended that much higher for 3. Real films have rarer and deeper sites, and other defects, than a few small cells do, and their density may differ.", "film_alone": {"atoms_in_a_cell": {"Hf": 20, "La": 20, "O": 70}, "density_g_per_cm3": 7.73, "r²SCAN_permittivity_at_Γ_as_a_median_of_three_cells": {"static": 21.91, "optical": 4.13}, "gap_at_Γ_eV": {"r²SCAN": 4.1, "r²SCAN+rVV10": 4.03, "PBEsol": 3.6, "HSE06": 5.19, "DD-PBE0": 5.84}}, "definitions": "An energy of solution is that of moving one atom from its own crystal (fcc Pb, relaxed in each semilocal method on a dense mesh), or from the vacuum, to the lowest site found in a cell. Any electrons go to or from the middle of that method's gap. A real contact sets another Fermi level, and each eV higher adds the charge × 1 eV, so a negative energy needn't mean that the metal dissolves. A charge is the whole cell's, and needn't be the guest's oxidation state. Its images are corrected by Kumagai and Oba's scheme. Charges from 0 to +4 were tried. A learned potential relaxed over 100 starts in a cell, in its voids and its bonds, and at each charge r²SCAN relaxed the lowest few and some others. In cell 1 r²SCAN also started from low sites found there for Cr, Mg and Ir. In cell 2 r²SCAN also started from low sites found there for Ca, Au and Mn. The guest replaces no atom, so a slow reaction with the film could end lower. A charge has values only if r²SCAN leaves no loose electron, hole or spin in the film in at least half of the cells, though the film's own bonds may take up or give a pair of electrons. A level under 0 or over the gap lies in a band. Two of the film's atoms count as bonded up to 0.33 Å over their covalent radii's sum, unless both are Si, Ge, B or P and they share two or more N, O or C neighbours. A bond is listed as broken or made only if their distance also changes by over 0.5 Å, and a metal's contacts with metals, Si or Ge aren't listed.", "stablest_charge_at_mid-gap": {"r²SCAN": "+2", "r²SCAN+rVV10": "+2", "PBEsol": "+2", "HSE06": "+2", "DD-PBE0": "+2"}, "its_mean_energy_of_solution_eV": {"from_its_crystal": {"r²SCAN": 0.89, "r²SCAN+rVV10": 0.55, "PBEsol": 0.67}, "from_the_free_atom": {"r²SCAN": -1.92, "r²SCAN+rVV10": -2.55, "PBEsol": -2.68, "HSE06": -2.03, "DD-PBE0": -2.05}}, "references'_moments_μB": {"the_free_atom": 2.0}, "mean_charge_levels_over_the_valence_edge_eV": {"r²SCAN": {"+4/+2": 0.51, "+2/0": 2.92}, "r²SCAN+rVV10": {"+4/+2": 0.51, "+2/0": 2.89}, "PBEsol": {"+4/+2": 0.28, "+2/0": 2.68}, "HSE06": {"+4/+2": 1.17, "+2/0": 3.71}, "DD-PBE0": {"+4/+2": 1.51, "+2/0": 4.03}}, "methods_agree_on": {"the_stablest_charge": true, "the_sign_from_its_crystal": true, "the_sign_from_the_free_atom": true}, "by_charge": {"0": {"mean_from_its_crystal_eV": {"r²SCAN": 2.64, "r²SCAN+rVV10": 2.31, "PBEsol": 2.43}, "mean_from_the_free_atom_eV": {"r²SCAN": -0.18, "r²SCAN+rVV10": -0.79, "PBEsol": -0.92, "HSE06": 0.19, "DD-PBE0": 0.17}, "r²SCAN_lowest_sites": {"cell 1": {"from_its_crystal_eV": 2.6, "film's_bonds_changed": {"broken": {"Hf–O": 1, "La–O": 10}, "made": {"Hf–O": 3, "La–O": 8}}, "neighbours_Å": "O 2.33, O 2.52, O 2.65, La 3.27", "guest's_Bader_charge_e": 0.18, "cell's_moment_μB": 0, "highest_filled_level": {"over_the_film's_valence_edge_eV": 2.19, "share_on_the_guest": 0.44}, "atoms_within_3.6_Å_of_the_guest_xyz": "O 0.33 2.02 -1.10; O -1.98 1.42 0.62; O 2.59 0.33 -0.47; O -2.22 -1.64 0.61; Hf 2.76 -0.10 1.55; Hf -3.17 -0.09 -0.35; La 0.51 -2.94 -1.33; La 0.67 2.95 1.27; Hf 2.31 2.00 -1.70; O -2.70 -0.05 -2.26"}, "cell 2": {"from_its_crystal_eV": 2.68, "film's_bonds_changed": {"broken": {"Hf–O": 2, "La–O": 17}, "made": {"Hf–O": 1, "La–O": 17}}, "neighbours_Å": "O 2.37, O 2.41, O 2.53, La 3.42", "guest's_Bader_charge_e": 0.27, "cell's_moment_μB": 0, "highest_filled_level": {"over_the_film's_valence_edge_eV": 2.48, "share_on_the_guest": 0.37}, "atoms_within_3.6_Å_of_the_guest_xyz": "O 0.97 0.56 2.09; O -2.14 -1.09 -0.19; O 1.22 1.35 -1.76; O 2.86 -0.77 -0.39; Hf 1.08 -1.38 2.57; O -0.93 -1.82 2.37; Hf -0.79 2.08 -2.22; O -1.21 0.18 -2.93; Hf 2.49 -0.12 -2.27; Hf -2.77 -0.89 1.77; La -1.03 3.14 0.90; O -2.45 2.23 -0.90; O 1.48 -2.02 -2.41; Hf 1.93 -2.87 -0.56; La -1.00 -2.27 -2.51; O -2.35 1.04 2.45"}}}, "+1": {"mean_from_its_crystal_eV": {"r²SCAN": 1.91, "r²SCAN+rVV10": 1.58, "PBEsol": 1.78}, "mean_from_the_free_atom_eV": {"r²SCAN": -0.9, "r²SCAN+rVV10": -1.52, "PBEsol": -1.56, "HSE06": -0.71, "DD-PBE0": -0.73}, "r²SCAN_lowest_sites": {"cell 1": {"from_its_crystal_eV": 1.86, "charge_correction_in_that_eV": 0.05, "film's_bonds_changed": {"broken": {"Hf–O": 1, "La–O": 9}, "made": {"Hf–O": 1, "La–O": 7}}, "neighbours_Å": "O 2.28, O 2.41, O 2.63, La 3.20", "guest's_Bader_charge_e": 0.73, "cell's_moment_μB": 1.0, "guest's_Hirshfeld_moment_μB": 0.48, "highest_filled_level": {"over_the_film's_valence_edge_eV": 2.52, "share_on_the_guest": 0.46}, "lowest_empty_level": {"over_the_film's_valence_edge_eV": 3.65, "share_on_the_guest": 0.39}, "atoms_within_3.6_Å_of_the_guest_xyz": "O 0.36 2.10 -0.82; O -2.00 0.41 -1.28; O 2.60 0.42 -0.02; O -2.16 -1.53 1.05; O -2.01 1.72 1.22; Hf -3.15 0.07 0.26; La 0.50 -3.02 -0.91; O 1.42 1.07 2.81; La 0.48 2.94 1.60; Hf 2.37 2.06 -1.28; Hf 2.77 -0.08 1.97; La -1.01 1.80 -2.86"}, "cell 2": {"from_its_crystal_eV": 1.97, "charge_correction_in_that_eV": 0.01, "film's_bonds_changed": {"broken": {"Hf–O": 2, "La–O": 16}, "made": {"Hf–O": 1, "La–O": 18}}, "neighbours_Å": "O 2.32, O 2.37, O 2.52, La 3.49", "guest's_Bader_charge_e": 0.72, "cell's_moment_μB": 1.0, "guest's_Hirshfeld_moment_μB": 0.41, "highest_filled_level": {"over_the_film's_valence_edge_eV": 2.01, "share_on_the_guest": 0.39}, "lowest_empty_level": {"over_the_film's_valence_edge_eV": 3.04, "share_on_the_guest": 0.35}, "atoms_within_3.6_Å_of_the_guest_xyz": "O 0.93 0.60 2.04; O -2.13 -1.01 -0.19; O 1.15 1.40 -1.75; O 2.73 -0.75 -0.39; O -0.92 -1.76 2.34; Hf 1.07 -1.32 2.64; O -1.21 0.20 -2.99; Hf -0.81 2.13 -2.34; O -2.37 2.17 -0.94; Hf 2.46 -0.06 -2.30; O 1.42 -1.96 -2.40; Hf -2.80 -0.85 1.75; La -1.04 3.22 0.84; Hf 1.93 -2.87 -0.60; O -2.36 1.08 2.41; O 1.57 -2.88 1.41; La -1.03 -2.27 -2.60"}}}, "+2": {"mean_from_its_crystal_eV": {"r²SCAN": 0.89, "r²SCAN+rVV10": 0.55, "PBEsol": 0.67}, "mean_from_the_free_atom_eV": {"r²SCAN": -1.92, "r²SCAN+rVV10": -2.55, "PBEsol": -2.68, "HSE06": -2.03, "DD-PBE0": -2.05}, "r²SCAN_lowest_sites": {"cell 1": {"from_its_crystal_eV": 0.63, "charge_correction_in_that_eV": 0.25, "film's_bonds_changed": {"broken": {"Hf–O": 1, "La–O": 8}, "made": {"Hf–O": 1, "La–O": 6}}, "neighbours_Å": "O 2.24, O 2.34, O 2.40, O 2.54, La 3.34", "guest's_Bader_charge_e": 1.26, "cell's_moment_μB": 0, "atoms_within_3.6_Å_of_the_guest_xyz": "O 0.52 1.98 -0.91; O -1.64 1.32 1.01; O -1.85 0.23 -1.51; O 1.17 0.71 2.14; O -2.00 -1.70 0.81; O 2.80 0.23 -0.31; Hf -3.05 -0.14 0.01; La 0.67 -3.08 -1.10; Hf 2.89 -0.23 1.69; La 0.73 2.97 1.44; Hf 2.52 1.93 -1.47; La -0.87 1.64 -3.07"}, "cell 2": {"from_its_crystal_eV": 1.15, "charge_correction_in_that_eV": 0.15, "film's_bonds_changed": {"broken": {"Hf–O": 1, "La–O": 11}, "made": {"Hf–O": 2, "La–O": 10}}, "neighbours_Å": "O 2.15, O 2.25, O 2.38, O 2.60, La 3.15", "guest's_Bader_charge_e": 1.25, "cell's_moment_μB": 0, "highest_filled_level": {"over_the_film's_valence_edge_eV": -0.11, "share_on_the_guest": 0.22}, "atoms_within_3.6_Å_of_the_guest_xyz": "O 0.56 -1.88 -0.88; O 0.56 0.90 -1.98; O 1.99 1.05 0.77; O -2.21 0.82 -1.10; O -1.50 -1.89 1.37; La -2.52 0.11 1.88; O -1.67 2.24 1.62; Hf -1.31 1.18 -2.90; La 0.65 2.66 2.18; La 2.86 1.38 -1.47; O -1.43 -0.91 -3.09; La -1.61 -3.04 -0.77"}}}, "+3": {"mean_from_its_crystal_eV": {"r²SCAN": 2.72, "r²SCAN+rVV10": 2.34, "PBEsol": 2.58}, "mean_from_the_free_atom_eV": {"r²SCAN": -0.09, "r²SCAN+rVV10": -0.76, "PBEsol": -0.76, "HSE06": -0.15, "DD-PBE0": -0.18}, "r²SCAN_lowest_sites": {"cell 1": {"from_its_crystal_eV": 2.75, "charge_correction_in_that_eV": 0.5, "film's_bonds_changed": {"broken": {"Hf–O": 1, "La–O": 9}, "made": {"Hf–O": 1, "La–O": 6}}, "neighbours_Å": "O 2.24, O 2.36, O 2.40, O 2.53, La 3.34", "guest's_Bader_charge_e": 1.27, "cell's_moment_μB": 1.0, "atoms_within_3.6_Å_of_the_guest_xyz": "O 0.53 1.97 -0.92; O -1.64 1.37 1.00; O -1.85 0.23 -1.51; O 1.17 0.71 2.12; O -2.03 -1.65 0.84; O 2.79 0.22 -0.32; Hf -3.05 -0.09 0.01; La 0.70 -3.07 -1.11; Hf 2.89 -0.23 1.68; La 0.71 2.98 1.41; Hf 2.52 1.92 -1.48; La -0.87 1.63 -3.07"}, "cell 2": {"from_its_crystal_eV": 2.69, "charge_correction_in_that_eV": 0.35, "film's_bonds_changed": {"broken": {"Hf–O": 4, "La–O": 15}, "made": {"Hf–O": 4, "La–O": 14}}, "neighbours_Å": "O 2.19, O 2.23, O 2.40, O 2.40, O 2.47", "guest's_Bader_charge_e": 1.57, "cell's_moment_μB": 1.0, "guest's_Hirshfeld_moment_μB": 0.23, "highest_filled_level": {"over_the_film's_valence_edge_eV": 0.12, "share_on_the_guest": 0.25}, "lowest_empty_level": {"over_the_film's_valence_edge_eV": 0.8, "share_on_the_guest": 0.25}, "atoms_within_3.6_Å_of_the_guest_xyz": "O 0.66 1.43 1.51; O -1.35 -0.96 1.49; O 0.97 -2.16 0.39; O -2.19 -0.09 -0.99; O 2.25 0.53 -0.86; O 0.44 2.16 -2.28; O 0.93 -1.14 -2.83; Hf 1.42 -2.58 -1.45; Hf -3.16 -0.10 0.95; Hf 1.36 0.44 3.10; O 2.72 -0.59 2.02; O -0.65 -3.02 -1.67; Hf 1.89 0.82 -2.84"}}}, "+4": {"mean_from_its_crystal_eV": {"r²SCAN": 3.97, "r²SCAN+rVV10": 3.56, "PBEsol": 3.71}, "mean_from_the_free_atom_eV": {"r²SCAN": 1.16, "r²SCAN+rVV10": 0.46, "PBEsol": 0.37, "HSE06": 0.81, "DD-PBE0": 0.78}, "r²SCAN_lowest_sites": {"cell 1": {"from_its_crystal_eV": 3.94, "charge_correction_in_that_eV": 1.01, "film's_bonds_changed": {"broken": {"Hf–O": 1, "La–O": 5}, "made": {"La–O": 5}}, "neighbours_Å": "O 2.07, O 2.10, O 2.15, O 2.16, O 2.23", "guest's_Bader_charge_e": 2.01, "cell's_moment_μB": 0, "lowest_empty_level": {"over_the_film's_valence_edge_eV": 1.92, "share_on_the_guest": 0.27}, "atoms_within_3.6_Å_of_the_guest_xyz": "O 1.12 -1.70 0.38; O 0.58 1.72 -1.05; O -1.71 0.99 0.84; O -1.51 -0.32 -1.51; O 1.18 0.53 1.81; O -1.97 -2.18 0.61; O 2.99 -0.03 -0.59; Hf -3.02 -0.57 -0.12; Hf 2.80 -0.70 1.36; La 0.88 2.88 1.39; La 0.33 -3.15 -1.32; Hf 2.60 1.69 -1.65"}, "cell 2": {"from_its_crystal_eV": 4.0, "charge_correction_in_that_eV": 0.73, "film's_bonds_changed": {"broken": {"Hf–O": 4, "La–O": 14}, "made": {"Hf–O": 4, "La–O": 13}}, "neighbours_Å": "O 2.11, O 2.14, O 2.16, O 2.19, O 2.23", "guest's_Bader_charge_e": 2.01, "cell's_moment_μB": 0, "lowest_empty_level": {"over_the_film's_valence_edge_eV": 1.4, "share_on_the_guest": 0.28}, "atoms_within_3.6_Å_of_the_guest_xyz": "O 0.55 1.49 1.39; O -1.89 0.03 -1.01; O -1.35 -0.85 1.45; O 1.92 0.49 -0.93; O 0.86 -2.04 0.23; O 2.63 -0.51 1.89; Hf 1.34 -2.54 -1.60; O 0.85 -1.10 -2.98; O 0.35 2.24 -2.39; Hf -3.18 -0.02 0.89; Hf 1.28 0.52 3.01; O -0.74 -2.96 -1.78; Hf 1.77 0.90 -2.98"}}}}, "notes_on_the_results": {"doubts": ["At charge +3 in cell 1, in r²SCAN, r²SCAN+rVV10, PBEsol, HSE06 and DD-PBE0, a hole lies in the film, or in a new bond between its anions."]}, "run_times": ["the guest's starting places, by geometry alone, 2 runs: 6 to 7 s each on 4 vCPUs (AMD EPYC 9755).", "relaxations with a learned potential, and not DFT, 20 runs (111 atoms): 6 to 17 s each on one shared H100.", "relaxations at each charge, in r²SCAN at the searches' cutoff, in our DFT code, 2 runs (111 atoms): 157 to 181 s each on one H100.", "relaxations at each charge, in r²SCAN at the searches' cutoff, in our DFT code, 11 runs (111 atoms): 388 to 3,278 s each on 4 vCPUs (AMD EPYC 9755).", "single points in r²SCAN, then r²SCAN+rVV10, then PBEsol, with the search for lower states, in our DFT code, 12 runs (110 to 111 atoms): 305 to 1,169 s each on 8 vCPUs (AMD EPYC 9755, Intel Xeon).", "single points in HSE06, then DD-PBE0, with the search for lower states, in our DFT code, 12 runs (110 to 111 atoms): 18 to 58 s each on one H100.", "relaxations of the film with the guest taken out, in r²SCAN at the searches' cutoff, in our DFT code, 5 runs (110 atoms): 346 to 1,795 s each on 4 vCPUs (AMD EPYC 9755).", "single points in r²SCAN, with the search for lower states, in our DFT code, 5 runs (110 atoms): 253 to 800 s each on 8 vCPUs (AMD EPYC 9755).", "the free atom in r²SCAN, in our DFT code (1 atoms): 520 s on 8 vCPUs (AMD EPYC).", "the free atom in r²SCAN+rVV10, in our DFT code (1 atoms): 533 s on 8 vCPUs (AMD EPYC).", "the free atom in PBEsol, in our DFT code (1 atoms): 472 s on 8 vCPUs (AMD EPYC).", "the free atom in HSE06, in our DFT code (1 atoms): 110 s on 8 vCPUs (AMD EPYC).", "the free atom in DD-PBE0, in our DFT code (1 atoms): 127 s on 8 vCPUs (AMD EPYC).", "the guest's own crystal, relaxed in r²SCAN, in our DFT code (1 atoms): 16 s on 8 vCPUs (AMD EPYC).", "the guest's own crystal, relaxed in r²SCAN+rVV10, in our DFT code (1 atoms): 16 s on 8 vCPUs (AMD EPYC).", "the guest's own crystal, relaxed in PBEsol, in our DFT code (1 atoms): 12 s on 8 vCPUs (AMD EPYC)."]}